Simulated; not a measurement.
{"material": "Sr₀.₅Pb₀.₅Sn₀.₇₅Ti₀.₂₅O₃/Sr₀.₅Pb₀.₅SnO₃ on Sr₀.₅Pb₀.₅SnO₃(001)", "family": "junctions of perovskite oxides", "design": {"substrate": "Sr0.5Pb0.5SnO3", "face": "001", "first": "Sr0.5Pb0.5Sn0.75Ti0.25O3", "second": "Sr0.5Pb0.5SnO3"}, "junction": "Sr₀.₅Pb₀.₅Sn₀.₇₅Ti₀.₂₅O₃/Sr₀.₅Pb₀.₅SnO₃ on Sr₀.₅Pb₀.₅SnO₃(001)", "structure": "perovskite", "substrate": "Sr₀.₅Pb₀.₅SnO₃", "face": "(001)", "method": {"program": "dft", "version": "0.2.0 for most permittivities and relaxations of superlattices", "settings": "PAW at 520 eV. Each layer is relaxed in r²SCAN as a strained bulk crystal. Its band edges are those of a dielectric-dependent hybrid, which is PBE0 with its share of exact exchange set once to the inverse of the layer's electronic permittivity in r²SCAN. r²SCAN adds the shifts from a finer k-mesh and from spin–orbit coupling. The potentials at the atoms of an r²SCAN superlattice line up the two layers, whose middles are held while the interfaces relax, and the barriers are the mean of its two interfaces'."}, "check_against_measurements": {"summary": "The barrier for holes was compared with five measured junctions (Schafranek et al., 2011; Treske et al., 2015; Baniecki et al., 2017; Kim et al., 2019; Hoffmann et al., 2026), which are too few for a verdict. Two of the five are photoemission values that their authors think 0.3 and 0.4 eV too small, and two more junctions were left out since laboratories disagree. Its mean error was 0.58 eV in a value, more than the measured values' mean size of 0.34 eV, and 0.43 eV in a change between two junctions, which beats predicting no change (0.73 eV) only through one of the five. Two barriers calculated as 1.1 eV were measured as 0.16 and 0.30 eV, and one calculated as −0.54 eV as 0.15 eV. HSE06, which hadn't been chosen beforehand, did better on the same five, with 0.37 eV in a value and 0.16 eV in a change. The barrier for electrons did worse than predicting no change, with a mean error of 1.2 eV on six junctions, whose values were derived from valence offsets and gaps, or from tunnelling fits that their authors call underestimates (Kim et al., 2017 and 2019; Cho et al., 2021). Alloys and the gaps are unchecked.", "properties": {"barrier for holes": {"bar": "missed, with too few cases, an error in a change of 0.43 eV, against a bar of 0.35 and 0.73 for predicting no change, and an error in a value of 0.58 eV, against a bar of 0.17", "least_change_taken_as_resolved": "0.75 eV"}}, "failed": {"barrier for electrons": "an error in a change of 0.83 eV, against a bar of 0.13 and 0.27 for predicting no change"}}, "warnings": "An alloy is one small ordered cell, the interfaces are undoped, and the atoms don't vibrate. Whether a layer could be grown, or would relax its strain, separate or take another structure, is untested. Each bulk layer keeps a centre of inversion, so a ferroelectric is calculated unpolarised. The superlattice's free planes can polarise. In five junctions with a titanate, barring their moves in the plane changed the r²SCAN line-up by up to 0.05 eV. Relaxed in the DFT code's r²SCAN, eleven alloys' lattice constants lay from 0.1% below to 0.8% above the interpolated ones, so an alloy's strains can be out by that much. Two B cations in equal amounts are in rock-salt order, whose gap may be far from a random alloy's. The layers share an AO plane at one interface and a BO₂ plane at the other, and the barriers are the mean of the two. Those planes leave no charge even where the cations' valences differ, so any electron gas is left out.", "definitions": "The barrier for electrons is the second layer's conduction edge less the first's, and that for holes is the first's valence edge less the second's. Of the four methods, the last is the result, and the only one that the check against measurements speaks of. The substrate only sets the lattice in the plane. Strain is positive under tension, against a lattice that in an alloy is interpolated linearly between calculated ones.", "barriers_from_the_first_layer_into_the_second_eV": {"r²SCAN": {"electrons": -0.7, "holes": 0.002}, "HSE06": {"electrons": -0.92, "holes": 0.062}, "dielectric-dependent hybrid": {"electrons": -0.876, "holes": 0.115}, "that hybrid with spin–orbit coupling": {"electrons": -0.82, "holes": 0.12}}, "calculated_alignment": "staggered (type II)", "layers": [{"material": "Sr₀.₅Pb₀.₅Sn₀.₇₅Ti₀.₂₅O₃", "is_an_ordered_model_of_an_alloy": true, "strains_along_the_cell_vectors_in_the_plane_percent": [0.86, 0.86], "principal_strains_in_the_plane_percent": [0.86, 0.86], "strain_along_the_growth_percent": -0.83, "mean_bonds_A": {"Sn–O": 2.063, "Ti–O": 1.987}, "mean_B_O_B_angles_degrees": {"in the plane": 162.9, "across the plane": 160.6}, "electronic_permittivity_r2scan": 5.04, "share_of_exact_exchange": 0.199, "orbitals_of_the_edges_r2scan": {"valence": {"O 2p": 0.772, "Ti 3d": 0.007, "Pb 6s": 0.207, "Pb 6p": 0.006}, "conduction": {"O 2s": 0.058, "O 2p": 0.106, "Sn 5s": 0.096, "Ti 3d": 0.646, "Sr 5s": 0.019, "Pb 6s": 0.007, "Pb 6p": 0.062}}, "gap_eV": {"r²SCAN": 2.925, "HSE06": 3.768, "dielectric-dependent hybrid": 4.065, "that hybrid with spin–orbit coupling": 3.99}, "structure_before_relaxing_A": {"symbols": ["O", "O", "O", "O", "O", "O", "O", "O", "O", "O", "O", "O", "Sn", "Sn", "Sn", "Ti", "Sr", "Pb", "Sr", "Pb"], "cell": [[5.741, 0.0, 0.0], [0.0, 5.741, 0.0], [0.0, 0.0, 8.00771]], "positions": [[1.291725, 1.578775, -0.20021], [4.162225, 1.291725, 0.20021], [1.578775, 4.449275, -0.20021], [4.449275, 4.162225, 0.20021], [0.287025, 0.0, 2.001927], [2.583475, 2.8705, 2.001927], [1.291725, 1.578775, 4.204065], [4.162225, 1.291725, 3.803645], [1.578775, 4.449275, 4.204065], [4.449275, 4.162225, 3.803645], [-0.287025, 0.0, 6.005782], [3.157525, 2.8705, 6.005782], [0.0, 0.0, 0.0], [2.8705, 2.8705, 0.0], [0.0, 0.0, 4.003855], [2.8705, 2.8705, 4.003855], [2.8705, 0.0, 2.001927], [0.0, 2.8705, 2.001927], [2.8705, 0.0, 6.005782], [0.0, 2.8705, 6.005782]]}, "structure_after_relaxing_A": {"symbols": ["O", "O", "O", "O", "O", "O", "O", "O", "O", "O", "O", "O", "Sn", "Sn", "Sn", "Ti", "Sr", "Pb", "Sr", "Pb"], "cell": [[5.741, 0.0, 0.0], [0.0, 5.741, 0.0], [0.026818, -0.023566, 7.981833]], "positions": [[1.347636, 1.528249, 7.660207], [4.148344, 1.280216, 0.268749], [1.619474, 4.437218, 7.713084], [4.420182, 4.189185, 0.321626], [0.387838, 0.021448, 2.000191], [2.57744, 2.879754, 2.056551], [1.452227, 1.481942, 4.246761], [4.22492, 1.394262, 3.756212], [1.542898, 4.323172, 4.225622], [4.315591, 4.235492, 3.735073], [5.37998, -0.045015, 5.981643], [3.190378, 2.83768, 5.925282], [-0.0, -0.0, 0.0], [2.8705, 2.8705, 0.0], [0.013409, -0.011783, 3.990917], [2.883909, 2.858717, 3.990917], [2.893567, -0.080974, 2.037871], [-0.092032, 2.829874, 2.050711], [2.874251, 0.057408, 5.943963], [0.11885, 2.88756, 5.931123]]}}, {"material": "Sr₀.₅Pb₀.₅SnO₃", "is_an_ordered_model_of_an_alloy": true, "strains_along_the_cell_vectors_in_the_plane_percent": [0.0, 0.0], "principal_strains_in_the_plane_percent": [-0.0, -0.0], "strain_along_the_growth_percent": -0.04, "mean_bonds_A": {"Sn–O": 2.064}, "mean_B_O_B_angles_degrees": {"in the plane": 159.1, "across the plane": 158.7}, "electronic_permittivity_r2scan": 4.73, "share_of_exact_exchange": 0.211, "orbitals_of_the_edges_r2scan": {"valence": {"O 2p": 0.749, "Sn 5p": 0.009, "Pb 6s": 0.234}, "conduction": {"O 2s": 0.147, "O 2p": 0.262, "Sn 5s": 0.53, "Sr 5s": 0.016, "Pb 6s": 0.041}}, "gap_eV": {"r²SCAN": 2.227, "HSE06": 2.91, "dielectric-dependent hybrid": 3.304, "that hybrid with spin–orbit coupling": 3.29}, "structure_before_relaxing_A": {"symbols": ["O", "O", "O", "O", "O", "O", "O", "O", "O", "O", "O", "O", "Sn", "Sn", "Sn", "Sn", "Sr", "Pb", "Sr", "Pb"], "cell": [[5.741, 0.0, 0.0], [0.0, 5.741, 0.0], [0.0, 0.0, 8.119]], "positions": [[1.291725, 1.578775, -0.202975], [4.162225, 1.291725, 0.202975], [1.578775, 4.449275, -0.202975], [4.449275, 4.162225, 0.202975], [0.28705, 0.0, 2.02975], [2.58345, 2.8705, 2.02975], [1.291725, 1.578775, 4.262475], [4.162225, 1.291725, 3.856525], [1.578775, 4.449275, 4.262475], [4.449275, 4.162225, 3.856525], [-0.28705, 0.0, 6.08925], [3.15755, 2.8705, 6.08925], [0.0, 0.0, 0.0], [2.8705, 2.8705, 0.0], [0.0, 0.0, 4.0595], [2.8705, 2.8705, 4.0595], [2.8705, 0.0, 2.02975], [0.0, 2.8705, 2.02975], [2.8705, 0.0, 6.08925], [0.0, 2.8705, 6.08925]]}, "structure_after_relaxing_A": {"symbols": ["O", "O", "O", "O", "O", "O", "O", "O", "O", "O", "O", "O", "Sn", "Sn", "Sn", "Sn", "Sr", "Pb", "Sr", "Pb"], "cell": [[5.741, 0.0, 0.0], [0.0, 5.741, 0.0], [0.0, 0.0, 8.115604]], "positions": [[1.287262, 1.582371, 7.800512], [4.112065, 1.24575, 0.253524], [1.628935, 4.49525, 7.86208], [4.453738, 4.158629, 0.315092], [0.378753, 0.066716, 2.028901], [2.495457, 2.912011, 2.028901], [1.287262, 1.582371, 4.372894], [4.112065, 1.24575, 3.804278], [1.628935, 4.49525, 4.311326], [4.453738, 4.158629, 3.74271], [5.362247, -0.066716, 6.086703], [3.245543, 2.828989, 6.086703], [0.0, 0.0, -0.0], [2.8705, 2.8705, -0.0], [0.0, 0.0, 4.057802], [2.8705, 2.8705, 4.057802], [2.8963, -0.130599, 2.028901], [-0.04305, 2.775096, 2.028901], [2.8447, 0.130599, 6.086703], [0.04305, 2.965904, 6.086703]]}}], "superlattice": {"thicknesses_A": {"Sr₀.₅Pb₀.₅Sn₀.₇₅Ti₀.₂₅O₃": 22.0, "Sr₀.₅Pb₀.₅SnO₃": 26.4}, "atoms_held": [1, 3, 6, 8, 11, 14, 17, 20, 23, 26, 29, 31, 34, 36, 39, 42, 45, 48, 51, 53, 56, 59, 63, 66, 70, 73, 76, 79, 82, 85, 89, 92, 95, 98, 102, 105, 108, 111, 115, 118], "structure_before_relaxing_A": {"symbols": ["O", "O", "O", "O", "O", "O", "O", "O", "O", "O", "O", "O", "O", "O", "O", "O", "O", "O", "O", "O", "O", "O", "O", "O", "O", "O", "O", "O", "O", "O", "O", "O", "O", "Sn", "Sn", "Sn", "Sn", "Sn", "Sn", "Sn", "Sn", "Ti", "Ti", "Ti", "Sr", "Sr", "Sr", "Pb", "Pb", "Pb", "Sr", "Sr", "Pb", "Pb", "Pb", "O", "O", "O", "O", "O", "O", "O", "O", "O", "O", "O", "O", "O", "O", "O", "O", "O", "O", "O", "O", "O", "O", "O", "O", "O", "O", "O", "O", "O", "O", "O", "O", "O", "O", "O", "O", "O", "O", "O", "Sn", "Sn", "Sn", "Sn", "Sn", "Sn", "Sn", "Sn", "Sn", "Sn", "Sn", "Sn", "Sn", "Sr", "Sr", "Sr", "Pb", "Pb", "Pb", "Sr", "Sr", "Sr", "Sr", "Pb", "Pb", "Pb"], "cell": [[5.741, 0.0, 0.0], [0.0, 5.741, 0.0], [0.07375, -0.064806, 48.325754]], "positions": [[1.394567, 1.487009, 48.004127], [1.347636, 1.528249, 7.660207], [1.374454, 1.504683, 15.64204], [4.175162, 1.25665, 8.250582], [4.20198, 1.233084, 16.232415], [1.666405, 4.395978, 48.057004], [1.619474, 4.437218, 7.713084], [1.646292, 4.413652, 15.694917], [4.447, 4.165619, 8.303459], [4.473818, 4.142053, 16.285292], [0.387838, 0.021448, 2.000191], [0.414656, -0.002118, 9.982024], [0.441474, 5.715316, 17.963857], [2.57744, 2.879754, 2.056551], [2.604258, 2.856188, 10.038384], [2.631076, 2.832622, 18.020217], [1.452227, 1.481942, 4.246761], [1.479045, 1.458376, 12.228594], [1.505863, 1.43481, 20.210427], [4.22492, 1.394262, 3.756212], [4.251738, 1.370696, 11.738045], [4.278556, 1.34713, 19.719878], [1.542898, 4.323172, 4.225622], [1.569716, 4.299606, 12.207455], [1.596534, 4.27604, 20.189288], [4.315591, 4.235492, 3.735073], [4.342409, 4.211926, 11.716906], [4.369227, 4.18836, 19.698739], [5.37998, 5.695985, 5.981643], [5.406798, 5.672419, 13.963476], [3.190378, 2.83768, 5.925282], [3.217196, 2.814114, 13.907115], [3.244014, 2.790548, 21.888948], [0.0, 0.0, -0.0], [0.026818, 5.717434, 7.981833], [0.053636, 5.693868, 15.963666], [2.897318, 2.846934, 7.981833], [2.924136, 2.823368, 15.963666], [0.013409, 5.729217, 3.990917], [0.040227, 5.705651, 11.97275], [0.067045, 5.682085, 19.954583], [2.883909, 2.858717, 3.990917], [2.910727, 2.835151, 11.97275], [2.937545, 2.811585, 19.954583], [2.893567, 5.660026, 2.037871], [2.920385, 5.63646, 10.019704], [2.947203, 5.612894, 18.001537], [5.648968, 2.829874, 2.050711], [5.675786, 2.806308, 10.032544], [5.702604, 2.782742, 18.014377], [2.874251, 0.057408, 5.943963], [2.901069, 0.033842, 13.925796], [0.11885, 2.88756, 5.931123], [0.145668, 2.863994, 13.912956], [0.172486, 2.840428, 21.894789], [1.361011, 1.517564, 23.66385], [1.361011, 1.517564, 31.779454], [1.361011, 1.517564, 39.895058], [4.185814, 1.180944, 24.232466], [4.185814, 1.180944, 32.34807], [4.185814, 1.180943, 40.463674], [4.112065, 1.24575, 0.253524], [1.702684, 4.430444, 23.725418], [1.702684, 4.430444, 31.841022], [1.702684, 4.430444, 39.956626], [4.527487, 4.093822, 24.294034], [4.527487, 4.093822, 32.409638], [4.527487, 4.093822, 40.525242], [4.453738, 4.158629, 0.315092], [0.452502, 0.00191, 26.007843], [0.452502, 0.00191, 34.123447], [0.452502, 0.00191, 42.239051], [2.569206, 2.847204, 26.007843], [2.569206, 2.847204, 34.123447], [2.569206, 2.847204, 42.239051], [1.361011, 1.517564, 28.351836], [1.361011, 1.517564, 36.46744], [1.361011, 1.517564, 44.583044], [4.185814, 1.180944, 27.78322], [4.185814, 1.180944, 35.898824], [4.185814, 1.180943, 44.014428], [1.702684, 4.430443, 28.290268], [1.702684, 4.430443, 36.405872], [1.702684, 4.430444, 44.521476], [4.527487, 4.093822, 27.721652], [4.527487, 4.093822, 35.837256], [4.527487, 4.093822, 43.95286], [5.435996, 5.609478, 21.950041], [5.435996, 5.609478, 30.065645], [5.435996, 5.609478, 38.181249], [5.435996, 5.609478, 46.296853], [3.319292, 2.764182, 30.065645], [3.319292, 2.764182, 38.181249], [3.319292, 2.764182, 46.296853], [0.07375, 5.676194, 23.978942], [0.07375, 5.676193, 32.094546], [0.07375, 5.676194, 40.21015], [2.944249, 2.805693, 23.978942], [2.944249, 2.805693, 32.094546], [2.944249, 2.805693, 40.21015], [2.8705, 2.8705, 0.0], [0.07375, 5.676194, 28.036744], [0.07375, 5.676194, 36.152348], [0.07375, 5.676194, 44.267952], [2.944249, 2.805693, 28.036744], [2.944249, 2.805693, 36.152348], [2.944249, 2.805693, 44.267952], [2.970049, 5.545594, 26.007843], [2.970049, 5.545594, 34.123447], [2.970049, 5.545594, 42.239051], [5.7717, 2.710289, 26.007843], [5.7717, 2.710289, 34.123447], [5.7717, 2.710289, 42.239051], [2.918449, 0.065792, 21.950041], [2.918449, 0.065792, 30.065645], [2.918449, 0.065793, 38.181249], [2.918449, 0.065793, 46.296853], [0.1168, 2.901097, 30.065645], [0.1168, 2.901098, 38.181249], [0.1168, 2.901098, 46.296853]]}, "structure_after_relaxing_A": {"symbols": ["O", "O", "O", "O", "O", "O", "O", "O", "O", "O", "O", "O", "O", "O", "O", "O", "O", "O", "O", "O", "O", "O", "O", "O", "O", "O", "O", "O", "O", "O", "O", "O", "O", "Sn", "Sn", "Sn", "Sn", "Sn", "Sn", "Sn", "Sn", "Ti", "Ti", "Ti", "Sr", "Sr", "Sr", "Pb", "Pb", "Pb", "Sr", "Sr", "Pb", "Pb", "Pb", "O", "O", "O", "O", "O", "O", "O", "O", "O", "O", "O", "O", "O", "O", "O", "O", "O", "O", "O", "O", "O", "O", "O", "O", "O", "O", "O", "O", "O", "O", "O", "O", "O", "O", "O", "O", "O", "O", "O", "Sn", "Sn", "Sn", "Sn", "Sn", "Sn", "Sn", "Sn", "Sn", "Sn", "Sn", "Sn", "Sn", "Sr", "Sr", "Sr", "Pb", "Pb", "Pb", "Sr", "Sr", "Sr", "Sr", "Pb", "Pb", "Pb"], "cell": [[5.741, 0.0, 0.0], [0.0, 5.741, 0.0], [0.07375, -0.064806, 48.325754]], "positions": [[1.34387, 1.540653, 48.031837], [1.347636, 1.528249, 7.660207], [1.406686, 1.476755, 15.628952], [4.175162, 1.25665, 8.250582], [4.229697, 1.27022, 16.249217], [1.719915, 4.450692, 48.094263], [1.619474, 4.437218, 7.713084], [1.616042, 4.389577, 15.677099], [4.447, 4.165619, 8.303459], [4.434822, 4.181689, 16.292339], [0.359613, 0.077403, 1.994665], [0.414656, -0.002118, 9.982024], [0.451731, 5.695305, 17.965335], [2.557233, 2.87737, 2.051791], [2.604258, 2.856188, 10.038384], [2.680527, 2.829676, 18.030476], [1.42836, 1.487637, 4.243163], [1.479045, 1.458376, 12.228594], [1.553126, 1.421675, 20.196004], [4.20229, 1.392872, 3.769048], [4.251738, 1.370696, 11.738045], [4.317006, 1.363634, 19.749046], [1.520407, 4.321416, 4.212028], [1.569716, 4.299606, 12.207455], [1.6272, 4.287986, 20.175041], [4.286284, 4.24613, 3.746975], [4.342409, 4.211926, 11.716906], [4.401483, 4.192573, 19.713801], [5.375402, 5.710079, 5.982874], [5.406798, 5.672419, 13.963476], [3.159749, 2.841913, 5.921434], [3.217196, 2.814114, 13.907115], [3.263028, 2.80574, 21.909849], [-0.005904, 0.001298, -0.020019], [0.026818, 5.717434, 7.981833], [0.056089, 5.702234, 15.967847], [2.897318, 2.846934, 7.981833], [2.913009, 2.829376, 15.959274], [0.005539, 5.723496, 3.992155], [0.040227, 5.705651, 11.97275], [0.076765, 5.701648, 19.956934], [2.920882, 2.860795, 3.998684], [2.910727, 2.835151, 11.97275], [2.866165, 2.81978, 19.948856], [2.884007, 5.651897, 2.032881], [2.920385, 5.63646, 10.019704], [2.954574, 5.641036, 18.021338], [5.739449, 2.783994, 2.046569], [5.675786, 2.806308, 10.032544], [5.609556, 2.819001, 18.02706], [2.870275, 0.052455, 5.93436], [2.901069, 0.033842, 13.925796], [0.159653, 2.874103, 5.924139], [0.145668, 2.863994, 13.912956], [0.01176, 2.92365, 21.91379], [1.324603, 1.548196, 23.667823], [1.361011, 1.517564, 31.779454], [1.360556, 1.519037, 39.894746], [4.155167, 1.147854, 24.175589], [4.185814, 1.180944, 32.34807], [4.18527, 1.180826, 40.462543], [4.103893, 1.23738, 0.234119], [1.734883, 4.464564, 23.751853], [1.702684, 4.430444, 31.841022], [1.703725, 4.431621, 39.955997], [4.568235, 4.050188, 24.23353], [4.527487, 4.093822, 32.409638], [4.528941, 4.093859, 40.523489], [4.47256, 4.146354, 0.304952], [0.435946, 0.004364, 26.006942], [0.452502, 0.00191, 34.123447], [0.453144, 0.003119, 42.235317], [2.582433, 2.843926, 25.993277], [2.569206, 2.847204, 34.123447], [2.571395, 2.849922, 42.23864], [1.352474, 1.523112, 28.341164], [1.361011, 1.517564, 36.46744], [1.359011, 1.522248, 44.580816], [4.173288, 1.169188, 27.786751], [4.185814, 1.180944, 35.898824], [4.185573, 1.182434, 44.015205], [1.704594, 4.432902, 28.27541], [1.702684, 4.430443, 36.405872], [1.709313, 4.439046, 44.516168], [4.531097, 4.087995, 27.717066], [4.527487, 4.093822, 35.837256], [4.531894, 4.093041, 43.95275], [5.473664, 5.57026, 21.961359], [5.437718, 5.608658, 30.065091], [5.435996, 5.609478, 38.181249], [5.441105, 5.612476, 46.286869], [3.314906, 2.764423, 30.062265], [3.319292, 2.764182, 38.181249], [3.313646, 2.765665, 46.299327], [0.083233, 5.680048, 23.983132], [0.07375, 5.676193, 32.094546], [0.074037, 5.67705, 40.208159], [2.930907, 2.800188, 23.950608], [2.944249, 2.805693, 32.094546], [2.944616, 2.806316, 40.209845], [2.875701, 2.878168, 0.011215], [0.068817, 5.675645, 28.036894], [0.07375, 5.676194, 36.152348], [0.076311, 5.677986, 44.260647], [2.946005, 2.803485, 28.029156], [2.944249, 2.805693, 36.152348], [2.94361, 2.809183, 44.268601], [2.968919, 5.537522, 25.994026], [2.970049, 5.545594, 34.123447], [2.971456, 5.545855, 42.238709], [5.789318, 2.710614, 25.991953], [5.7717, 2.710289, 34.123447], [5.772404, 2.71216, 42.237761], [2.935018, 0.030632, 21.929067], [2.916126, 0.065877, 30.060383], [2.918449, 0.065793, 38.181249], [2.917191, 0.075733, 46.297919], [0.115589, 2.899881, 30.062714], [0.1168, 2.901098, 38.181249], [0.10712, 2.899777, 46.299242]]}}, "run_times": ["r²SCAN relaxation of a strained layer in the DFT code, 4 runs (20 atoms): 57 to 153 s each on 16 vCPUs (Intel Xeon).", "r²SCAN bands and permittivity of a strained layer in the DFT code, 2 runs (20 atoms): 144 to 230 s each on 16 vCPUs (Intel Xeon).", "r²SCAN, HSE06, dielectric-dependent hybrid and spin–orbit levels of a strained layer in the DFT code, 2 runs (20 atoms): 208 to 219 s each on 16 vCPUs (Intel Xeon).", "r²SCAN relaxation of the superlattice (120 atoms): 424 s on 16 vCPUs (Intel Xeon)."]}